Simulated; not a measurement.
{"material": "amorphous SiO₂/largely crystalline HfO₂ with an oxide layer of Be, at 3.6×10¹⁴ cations/cm²", "family": "thinner and thicker dipole layers between amorphous silica and largely crystalline hafnia", "design": {"dopant": "Be", "codopant": null, "share": 50, "cations": 4}, "added_cations_1e14_per_cm2": {"Be": 3.63}, "method": "Learned potentials made this structure. NEP89 quenched the two films, and PET-MAD relaxed them, and then, with every mass set to 25 u, melted the middle of the stack at 5000 K, held it at 3200 K for 4.5 ps, cooled it to 1400 K in 9 ps and then to 100 K, and relaxed it. r²SCAN at 500 eV (PAW, Γ point, dipole correction) then relaxed it for up to 12 steps, towards 0.12 eV/Å. Atoms tagged 0 stayed where the potentials put them, and those tagged 2 moved as one body. The undoped stacks' and crystalline oxides' values were calculated beforehand in the DFT code, with the same PAW files. A threshold shift is the vacuum step of a blank, which is the same stack with a layer of HfO₂, less this stack's. The blank's layer has as many cations as this one. What HSE06 adds to the blank is taken from a blank with eight. No cell was tested for whether bonds still join the silica to the hafnia.", "check_against_measurements": "At this dose the method failed its check. With La, Al and Y, mean shifts from the blank were 0.165 V off, where predicting no shift gives 0.166, though the three came out in the measured order. From the stack with no layer, which wasn't the check's zero, they were 0.05 V off. The measured values were interpolated or scaled from other doses, and the other elements and quantities are unchecked at this one. No measured shift was compared for Be.", "limits": "There is no silicon channel, gate metal or fixed charge, and the layer was put at the interface by hand. The potentials have no explicit long-range electrostatics. PET-MAD's energies favour large dipoles more than r²SCAN's do, so it probably exaggerates differences between layers. The slab's free faces can set its gap. The melt's height is fixed by an assumed volume for each oxide, which the added thickness mostly repeats.", "note": "This is one small glass. Its step scatters from glass to glass by 0.6 to 1.2 V, depending on the layer, so only the mean of many is a prediction. A state's shares are as the DFT code divides it among the atoms, and another division would give other shares.", "zero_of_the_shifts": "The blank only adds HfO₂ to HfO₂, which should shift nothing, yet its vacuum step lies 0.21 ± 0.05 V from that of the stack with no layer, for an unknown cause. So the zero of these shifts is unsure by about that much, and those from the blank were mostly more negative than the measured ones.", "threshold_shift_of_all_cells_V": {"mean": 0.007, "standard_error": 0.064, "cells": 128, "mean_from_the_stack_with_no_layer": 0.22}, "r2SCAN": {"vacuum_step_hafnia_less_silica_eV": -2.422, "slab_gap_eV": 3.642, "highest_filled_state_shares": {"O": 0.94, "Si": 0.02, "Hf": 0.01, "Be": 0.02}, "lowest_empty_state_shares": {"O": 0.4, "Si": 0.0, "Hf": 0.6, "Be": 0.0}, "threshold_shift_V": 1.249, "largest_force_left_eV_per_angstrom": 0.076, "dopants": {"Be": {"effective_coordination_number": 2.76, "oxygen_bond_angstrom": 1.555, "share_of_its_oxygens_on_Si": 0.78, "share_of_its_oxygens_on_Hf": 0.22}}, "Si_O_Si_bridges": 41, "oxygens_on_one_Si": 15, "O_O_bonds": 0}, "structure_from_the_learned_potentials": {"cell_angstrom": [10.5, 10.5, 27.0], "elements": "O Si O Si O O O Si O O Si Si O O Si Si O Si O Si O O O O O O Si O O Si Si O Si O O O O O O O O O Si O Si Si Si Si O O O O O O O O Si Si O O O O Si Si O O Si O O O O Si O O Hf O Hf O O O O O O O Hf Hf O Hf O O O O O O O O O O O Hf O Hf O O O Hf Hf O Hf O Hf O O O O Hf O O O O O Hf Hf Hf O Hf O Hf O O O O O Hf Hf O Hf Hf Hf O Hf O Hf O Be O Be Be O Be O O", "tags": "10011010111001110001011000111001110010000001100101111000100010110011111012112111111111122212211122222221211122212221212122211111222121122221112211111111", "positions_angstrom": [[6.098, 1.114, 12.166], [8.084, 5.656, 6.65], [2.458, 1.23, 7.847], [2.282, 2.05, 11.01], [4.292, 6.358, 9.995], [4.621, 7.228, 5.555], [2.433, 3.205, 9.875], [8.967, 0.831, 7.235], [2.889, 10.347, 16.075], [6.254, 8.113, 10.645], [5.007, 7.191, 11.174], [7.81, 8.662, 6.852], [7.625, 8.585, 8.485], [8.665, 7.111, 10.638], [1.112, 7.053, 12.582], [6.711, 9.28, 9.602], [8.011, 5.58, 8.279], [2.859, 3.557, 5.817], [8.404, 7.239, 6.323], [1.341, 3.402, 16.406], [5.014, 1.647, 7.293], [5.183, 3.614, 11.678], [1.313, 5.022, 17.027], [6.356, 9.006, 6.22], [0.539, 3.223, 8.015], [4.599, 8.04, 8.019], [5.224, 2.078, 11.207], [8.984, 4.533, 10.48], [5.07, 4.23, 14.188], [5.016, 5.669, 5.969], [3.93, 6.607, 8.445], [4.05, 8.349, 11.712], [1.206, 7.368, 9.342], [0.077, 8.41, 12.975], [9.648, 1.973, 6.286], [4.716, 5.544, 7.547], [1.396, 0.958, 10.177], [10.43, 6.488, 9.003], [6.643, 5.344, 5.885], [5.637, 10.237, 8.808], [2.336, 6.854, 8.203], [2.965, 3.714, 7.429], [6.07, 1.26, 8.44], [0.42, 5.729, 13.082], [3.337, 8.735, 13.094], [10.417, 3.417, 6.496], [4.815, 8.59, 6.489], [0.603, 10.048, 12.649], [9.85, 0.458, 8.529], [10.264, 9.982, 11.192], [7.651, 10.238, 10.522], [3.766, 1.418, 11.18], [1.451, 7.165, 10.978], [3.967, 4.629, 5.222], [7.546, 1.38, 7.793], [0.984, 8.976, 9.094], [7.664, 0.723, 11.896], [3.644, 0.997, 6.704], [3.87, 9.921, 6.274], [9.304, 4.615, 6.266], [5.452, 6.153, 12.322], [1.226, 3.705, 5.514], [9.001, 5.875, 9.605], [5.783, 4.617, 12.78], [8.76, 9.914, 6.447], [3.258, 1.998, 5.458], [0.342, 10.354, 9.67], [8.453, 2.097, 11.692], [5.921, 2.183, 9.738], [2.979, 2.853, 16.253], [1.679, 2.604, 12.343], [2.073, 2.758, 8.381], [9.188, 4.655, 14.735], [3.128, 9.052, 19.956], [10.087, 1.077, 17.689], [6.697, 4.892, 16.17], [1.376, 7.938, 20.241], [4.914, 2.416, 18.002], [4.583, 5.158, 17.345], [1.417, 2.49, 18.043], [0.326, 0.786, 13.605], [8.357, 7.641, 18.085], [6.68, 2.386, 16.034], [7.429, 4.465, 12.773], [3.128, 1.166, 17.611], [4.864, 9.03, 16.172], [6.693, 10.156, 16.043], [10.127, 0.024, 21.344], [8.375, 4.122, 21.77], [4.874, 4.122, 21.778], [4.408, 9.088, 14.231], [8.378, 1.316, 21.719], [1.378, 9.376, 21.768], [4.821, 10.407, 17.727], [1.349, 7.606, 18.14], [3.046, 7.778, 16.235], [10.126, 9.052, 19.955], [8.375, 9.374, 21.77], [4.876, 6.565, 21.72], [3.128, 5.272, 21.346], [10.123, 1.275, 19.759], [3.128, 0.021, 21.347], [1.373, 6.566, 21.713], [1.337, 10.416, 18.059], [1.372, 1.318, 21.716], [1.346, 9.098, 16.565], [10.163, 6.361, 17.633], [10.101, 10.183, 16.158], [6.626, 0.022, 21.346], [3.129, 3.802, 19.955], [8.374, 2.686, 20.244], [8.315, 2.389, 18.075], [6.622, 3.803, 19.957], [3.128, 1.275, 19.764], [4.877, 9.373, 21.773], [5.029, 3.643, 16.069], [6.621, 6.526, 19.764], [8.348, 10.364, 17.959], [6.624, 9.054, 19.954], [8.141, 6.983, 13.553], [10.126, 6.524, 19.76], [8.375, 7.937, 20.244], [6.625, 5.271, 21.348], [8.557, 8.254, 12.215], [10.129, 7.68, 16.178], [6.589, 6.33, 17.574], [2.414, 7.424, 13.483], [6.589, 1.025, 17.603], [1.379, 4.124, 21.77], [3.127, 6.525, 19.762], [4.88, 1.316, 21.722], [4.856, 7.608, 18.089], [8.378, 6.563, 21.714], [3.128, 6.447, 17.659], [8.349, 8.994, 16.485], [10.127, 3.8, 19.955], [4.876, 7.935, 20.245], [1.378, 2.686, 20.243], [10.127, 5.272, 21.343], [8.109, 10.083, 12.973], [8.326, 3.657, 16.327], [6.589, 7.71, 16.178], [4.875, 2.685, 20.247], [6.625, 1.277, 19.762], [1.02, 2.203, 13.617], [10.23, 2.714, 16.436], [8.283, 5.471, 13.692], [0.163, 4.67, 14.144], [2.22, 9.854, 12.662], [8.354, 3.624, 11.512], [8.605, 5.127, 17.681], [1.118, 3.529, 14.696]]}, "structure_after_r2SCAN": {"cell_angstrom": [10.5, 10.5, 27.0], "elements": "O Si O Si O O O Si O O Si Si O O Si Si O Si O Si O O O O O O Si O O Si Si O Si O O O O O O O O O Si O Si Si Si Si O O O O O O O O Si Si O O O O Si Si O O Si O O O O Si O O Hf O Hf O O O O O O O Hf Hf O Hf O O O O O O O O O O O Hf O Hf O O O Hf Hf O Hf O Hf O O O O Hf O O O O O Hf Hf Hf O Hf O Hf O O O O O Hf Hf O Hf Hf Hf O Hf O Hf O Be O Be Be O Be O O", "tags": "10011010111001110001011000111001110010000001100101111000100010110011111012112111111111122212211122222221211122212221212122211111222121122221112211111111", "positions_angstrom": [[6.063, 1.219, 12.208], [8.084, 5.656, 6.65], [2.458, 1.23, 7.847], [2.307, 2.01, 10.976], [4.31, 6.319, 9.975], [4.621, 7.228, 5.555], [2.44, 3.192, 9.871], [8.967, 0.831, 7.235], [2.573, 10.187, 15.786], [6.241, 8.118, 10.667], [4.943, 7.224, 11.135], [7.81, 8.662, 6.852], [7.625, 8.585, 8.485], [8.664, 7.132, 10.628], [0.979, 7.077, 12.503], [6.699, 9.283, 9.598], [8.011, 5.58, 8.279], [2.859, 3.557, 5.817], [8.404, 7.239, 6.323], [1.034, 3.266, 16.185], [5.014, 1.647, 7.293], [5.116, 3.679, 11.513], [1.013, 4.878, 16.808], [6.356, 9.006, 6.22], [0.539, 3.223, 8.015], [4.599, 8.04, 8.019], [5.21, 2.112, 11.164], [8.928, 4.565, 10.506], [4.761, 4.184, 13.986], [5.016, 5.669, 5.969], [3.93, 6.607, 8.445], [3.923, 8.39, 11.518], [1.2, 7.374, 9.313], [-0.035, 8.444, 12.921], [9.648, 1.973, 6.286], [4.716, 5.544, 7.547], [1.388, 0.938, 10.168], [10.43, 6.488, 9.003], [6.643, 5.344, 5.885], [5.637, 10.237, 8.808], [2.336, 6.854, 8.203], [2.965, 3.714, 7.429], [6.07, 1.26, 8.44], [0.249, 5.78, 13.012], [3.198, 8.752, 12.901], [10.417, 3.417, 6.496], [4.815, 8.59, 6.489], [0.488, 10.07, 12.566], [9.85, 0.458, 8.529], [10.159, 10.0, 11.123], [7.584, 10.226, 10.598], [3.792, 1.376, 11.102], [1.405, 7.166, 10.938], [3.967, 4.629, 5.222], [7.546, 1.38, 7.793], [0.984, 8.976, 9.094], [7.614, 0.781, 11.945], [3.644, 0.997, 6.704], [3.87, 9.921, 6.274], [9.304, 4.615, 6.266], [5.3, 6.223, 12.342], [1.226, 3.705, 5.514], [8.995, 5.888, 9.6], [5.606, 4.657, 12.687], [8.76, 9.914, 6.447], [3.258, 1.998, 5.458], [0.335, 10.351, 9.646], [8.416, 2.15, 11.746], [5.978, 2.175, 9.739], [2.657, 2.684, 15.984], [1.746, 2.558, 12.324], [2.073, 2.758, 8.381], [9.002, 4.772, 14.702], [2.796, 8.888, 19.646], [9.763, 0.9, 17.372], [6.392, 4.736, 15.923], [1.043, 7.774, 19.932], [4.599, 2.262, 17.71], [4.256, 5.007, 17.066], [1.092, 2.344, 17.758], [0.211, 0.81, 13.514], [8.037, 7.492, 17.754], [6.381, 2.245, 15.746], [7.26, 4.538, 12.764], [2.807, 0.994, 17.307], [4.573, 8.866, 15.948], [6.377, 10.0, 15.77], [9.794, -0.139, 21.035], [8.043, 3.959, 21.461], [4.542, 3.958, 21.468], [4.287, 9.078, 14.012], [8.045, 1.153, 21.41], [1.046, 9.213, 21.459], [4.505, 10.263, 17.461], [1.009, 7.452, 17.836], [2.747, 7.63, 15.969], [9.793, 8.889, 19.646], [8.042, 9.211, 21.461], [4.543, 6.401, 21.411], [2.795, 5.108, 21.037], [9.791, 1.111, 19.45], [2.796, -0.142, 21.038], [1.04, 6.402, 21.404], [1.015, 10.266, 17.753], [1.04, 1.154, 21.407], [1.03, 8.936, 16.26], [9.82, 6.204, 17.313], [9.796, 10.026, 15.847], [6.294, -0.141, 21.037], [2.796, 3.639, 19.646], [8.042, 2.523, 19.935], [7.997, 2.232, 17.78], [6.29, 3.64, 19.647], [2.795, 1.112, 19.455], [4.544, 9.21, 21.464], [4.718, 3.488, 15.818], [6.288, 6.362, 19.455], [8.046, 10.204, 17.624], [6.291, 8.89, 19.645], [7.968, 7.115, 13.538], [9.793, 6.361, 19.451], [8.042, 7.774, 19.935], [6.292, 5.108, 21.039], [8.416, 8.329, 12.141], [9.835, 7.53, 15.876], [6.262, 6.187, 17.296], [2.302, 7.452, 13.355], [6.287, 0.871, 17.294], [1.046, 3.96, 21.461], [2.795, 6.362, 19.453], [4.547, 1.152, 21.413], [4.535, 7.45, 17.808], [8.045, 6.4, 21.405], [2.787, 6.279, 17.364], [8.039, 8.832, 16.12], [9.795, 3.637, 19.646], [4.544, 7.772, 19.936], [1.045, 2.523, 19.933], [9.794, 5.108, 21.034], [8.063, 10.143, 13.02], [8.023, 3.532, 16.086], [6.255, 7.541, 15.886], [4.543, 2.522, 19.938], [6.292, 1.114, 19.453], [0.897, 2.217, 13.482], [9.921, 2.559, 16.147], [8.088, 5.589, 13.664], [-0.057, 4.717, 14.043], [2.097, 9.886, 12.512], [8.267, 3.666, 11.514], [8.271, 4.957, 17.482], [0.843, 3.519, 14.506]]}, "run_times": ["melt and quench of 2 cells with the learned potential PET-MAD, 64 runs (152 atoms): 2,042 to 4,110 s each on 4 vCPUs (AMD EPYC, Intel Xeon).", "r²SCAN relaxation, 128 runs (152 atoms): 95 to 919 s each on 16 vCPUs (AMD EPYC, Intel Xeon).", "HSE06 single point, 4 runs (152 atoms): 384 to 696 s each on 16 vCPUs (AMD EPYC, Intel Xeon)."]}